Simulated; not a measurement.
{"title": "HCl breaking the C–Si dimer bond of (*Si)₂(*SiCl)CCl, on Si(100)-(2×1), with one Cl on each dimer atom", "sort": "cleavage of a dimer bond", "process": "chemical etching, by neutral molecules or atoms in a vacuum, with no ions, light or solvent", "equation": "(*Si)₂(*SiCl)CCl + HCl(g) → (*Si)₂CHCl + *SiCl₂", "notation": "A star marks an atom that is bound to the rest of the solid, a dot a dangling bond, and (g) one molecule or atom in the gas.", "surface": "Si(100)-(2×1), with one Cl on each dimer atom. C took the place of the reacting Si atom.", "molecules": ["HCl, hydrogen chloride"], "series": [{"series": "A molecule breaks one of a surface atom's bonds (the etchant: HCl; the proton's relay: none; the surface: Si(100)-(2×1), with one Cl on each dimer atom; the site: 1; the atom's end groups: Cl; the atom's bonds to the solid: 3; the reacting element: C; the kind of bond: one to the solid)", "what_changes": "the bond", "here": "to *SiCl (a dimer bond), with H going to the reacting atom"}, {"series": "A molecule breaks one of a surface atom's bonds (the etchant: HCl; the proton's relay: none; the surface: Si(100)-(2×1), with one Cl on each dimer atom; the site: 1; the atom's end groups at first: Cl; the reacting element: C; the kind of bond: one to the solid; the earlier steps' gas: Cl₂)", "what_changes": "the number of earlier steps on that atom, and where an atom has unlike bonds the one that breaks", "here": "0, (*Si)₂(*SiCl)CCl, bond to *SiCl (a dimer bond), with H going to the reacting atom"}, {"series": "A molecule breaks one of a surface atom's bonds (the etchant: HX; the proton's relay: none; the surface: Si(100)-(2×1), with one X on each dimer atom; the site: 1; the bond: to *SiX (a dimer bond), with H going to the reacting atom; the atom's end groups: X; the atom's bonds to the solid: 3; the reacting element: C)", "what_changes": "the halogen X", "here": "Cl"}], "method": {"slab": "The slab was cut from the bulk crystal, with 7 atomic layers and an H-capped back. The lowest 2 layers and their H are held. For this record DFT relaxed all but the 32 held atoms of the slab's 80 (Si₅₅CH₁₆Cl₈), in a periodic cell of 10.87 by 10.87 Å at 90° (1.18 nm²) that is 27.5 Å high. The cell's sides and the held atoms' places were set beforehand, with our DFT code, another plane-wave PAW code.", "dft": "Plane-wave PAW DFT in VASP 6.6.1, with a cutoff of 500 eV, a 2×2 mesh of k-points shifted from Γ by 0.5 and 0.5 of a step, Gaussian smearing of 0.01 eV and a dipole correction. Each gas is one molecule in a box, at the same cutoff. The PAW datasets are VASP's C_GW_new, Cl_h, H_GW and Si, whose projectors are applied in real space on slabs. Structures were converged on r²SCAN+rVV10's own forces, to 0.03 eV/Å unless a doubt says otherwise, by our optimiser, in which a learned potential only chooses the next point. Each energy is then a single point from a fresh start, with its total moment held at a whole number. Where a closed shell on a slab had orbitals that polarise easily, or a narrow gap, a start with opposed moments was tried too, and a triplet if that won, if the gap was narrow or, in r²SCAN+rVV10, if one atom had filled and empty levels close together. A molecule with a small gap was tried at other total moments. Other methods began from r²SCAN+rVV10's moments, and on a slab kept an open shell's total. The lowest state is given, and that search can miss a lower one. The values in HSE06-D3(BJ), rev-vdW-DF2 and RPBE are such single points on r²SCAN+rVV10's structures, and not those methods' own minima or saddles. RPBE has no dispersion term, so can put a state that dispersion binds, as it does a large adsorbed molecule, far too high. Short launches in RPBE start each run, seed its spins, and print the charges of r²SCAN+rVV10's orbitals, which they then hold still. Their energies and forces, of which VASP can warn, aren't used. HSE06's exact exchange is on VASP's coarser grid (PRECFOCK = Fast), which by an estimate puts about 1% of such cases off by 0.02 to 0.05 eV, or over 10% of a small value.", "search": "Paths were searched with the potential PET-MAD (PET-MAD-S 1.6, learned from r²SCAN without spin), with D3(BJ) added. From 1 choice of reacting atoms it relaxed 306 poses with the bonds half made, tried to climb from 25 of them to saddles, and drove the bonds from 30 other starts, and found 35 paths, repeats included. 3 of the lowest paths were then tried in DFT. Each saddle has a negative curvature in DFT, and was followed down on both sides. A lower path, or another reaction altogether, may exist. Any barrier between the gas and the path's start wasn't searched for in DFT. Beside those counts, a second search from 33 new starts, with another learned potential, offered DFT one further path. The lowest product was also sought by a second search, from new starts. ", "clusters": "A value “on a cluster” is the slab's in HSE06-D3(BJ), plus the named method's less HSE06-D3(BJ)'s on CH13Cl3Si8, which is cut from each structure around the reacting atoms, with H on its 12 cut bonds. A gas is its own cluster. Those runs are PySCF's, all-electron and scalar-relativistic (X2C), with density fitting and no counterpoise correction. The functionals are in x2c-TZVPPall with added diffuse functions, and the VV10 and rVV10 terms are evaluated on densities that were converged without them. Whatever the cluster leaves out, such as most of a molecule's binding by dispersion, stays the hybrid's. As a test of the cut, the change from r²SCAN+rVV10 to HSE06-D3(BJ) in the barrier differs by 0.01 eV between cluster and slab, or 1% of that value. In six steps of deposition, ωB97M-V's values on a cluster lay a mean 0.07 eV (6%) from its values on the whole slab in our DFT code, mostly binding more, and 0.19 eV (25%) for one adsorption.", "zero_point_terms": "They are harmonic, from the vibrations of 10 atoms at and around the reacting bonds, with all the others held. DFT's are from central differences of 0.03 Å, which soften the turning of an X–H, so that a free H₂'s or HF's reads up to about 200i cm⁻¹. "}, "known_errors": ["Where 17 saddles from the same search were set against experiments, mostly for small molecules on silicon and metals, r²SCAN+rVV10's energy from the gas was off by 0.38 eV on average (70% of their mean size), and too low in 16. Against seven measured activation energies of eliminations from silanes, halodisilanes and germanes in the gas, r²SCAN+rVV10 with zero-point terms was off by 0.18 eV on average (8%), and missed our mark on the changes between like reactions (0.28 eV off, or about 100% of their mean size). On those molecules ωB97M-V (7%) and CCSD(T) (5%) met our marks. The highest step of one atom's removal didn't predict the measured activation energies of eight whole etches of Si and SiO₂, and missed our mark. Three of those, all by halogens or their atoms, had a stage for which no path to a stable product was found, and the other five were off by 0.8 eV on average (about 80%). These checks, and any counts of repeated searches, are from calculations in our DFT code, another code. The quickest 26 of 28 steps that were searched afresh in both codes had the same sort of outcome, though in one a search found only a part of the path. Their r²SCAN+rVV10 barriers and other energies differed by a mean 0.018 eV (under 2%), and by at most 0.05 eV but for two reaction energies (0.13 and 0.28 eV), whose searches probably found different products. The other 2 weren't compared.", "In a random 44 steps with a whole barrier, a harder search from another seed moved that by a mean 0.04 eV (3%), and lowered no highest saddle by over 0.05 eV, but in two it found only a barrier 0.3 or 0.5 eV (5 or 48%) higher. Of eight with a partial or stray path, it lowered one by 1.05 eV (75% of those barriers' mean). Of 11 with no barrier, it gave a saddle in one. ", "Energies are electronic ones, extrapolated to no smearing, with no zero-point, thermal or entropy terms and no spin–orbit coupling. They hold for this slab and coverage, and the slab's size wasn't varied for this case."], "reacting_bonds": {"mechanism_searched": "The reacting C atom gains H, and the Si atom from which it parts gains Cl.", "site_and_mechanism": "directly", "bonds_to_form": ["C49–H82", "Si52–Cl81"], "bonds_to_break": ["H82–Cl81", "C49–Si52"]}, "outcome": "Two saddles were found on the path. On the way other bonds change, and later change back (in intermediate 2, Cl73–H82 formed). A proton is held on the way by the surface's own Cl, so the surface helps this path as a base or a relay would. ", "values": [{"quantity": "barrier", "definition": "The energy of saddle 2 less that of the path's start. It's the path's largest rise from a minimum to a later saddle.", "eV": {"r²SCAN+rVV10": 1.59, "HSE06-D3(BJ)": 1.63, "rev-vdW-DF2": 1.55, "RPBE": 2.2, "ωB97M-V on a cluster": 1.75}, "agreement": "The slab's 3 methods with dispersion span 0.08 eV, or 5% of r²SCAN+rVV10's value.", "zero_point_term_to_add_eV": {"r²SCAN+rVV10": -0.05}}, {"quantity": "saddle's energy from the gas", "definition": "The energy of saddle 2 less that of the reactants apart. It's negative where the saddle lies below the gas's level.", "eV": {"r²SCAN+rVV10": 1.43, "HSE06-D3(BJ)": 1.47, "rev-vdW-DF2": 1.41, "RPBE": 2.23, "ωB97M-V on a cluster": 1.61}, "agreement": "The slab's 3 methods with dispersion agree on the sign, and span 0.06 eV, or 4% of r²SCAN+rVV10's value. RPBE, without dispersion, has the same sign as r²SCAN+rVV10.", "zero_point_term_to_add_eV": {"r²SCAN+rVV10": -0.03}}, {"quantity": "reverse barrier", "definition": "The energy of saddle 2 less that of the path's end. It's the largest such rise on the way back from the path's end.", "eV": {"r²SCAN+rVV10": 2.84, "HSE06-D3(BJ)": 2.9, "rev-vdW-DF2": 2.67, "RPBE": 2.63, "ωB97M-V on a cluster": 3.02}, "agreement": "The slab's 3 methods with dispersion span 0.23 eV, or 8% of r²SCAN+rVV10's value.", "zero_point_term_to_add_eV": {"r²SCAN+rVV10": -0.2}}, {"quantity": "largest rise", "definition": "Each method's own largest rise from one state to a later one, between the reactants and the products, among the states that it calculated. In r²SCAN+rVV10 it's from the path's start to saddle 2.", "eV": {"r²SCAN+rVV10": 1.59, "HSE06-D3(BJ)": 1.63, "rev-vdW-DF2": 1.55, "RPBE": 2.23, "ωB97M-V on a cluster": 1.75}, "agreement": "The slab's 3 methods with dispersion span 0.08 eV, or 5% of r²SCAN+rVV10's value.", "zero_point_term_to_add_eV": {"r²SCAN+rVV10": -0.05}}, {"quantity": "adsorption energy", "definition": "The energy of the path's start less that of the reactants apart. It's negative where the gas binds, before it reacts. Only places near the reacting sites were searched.", "eV": {"r²SCAN+rVV10": -0.16, "HSE06-D3(BJ)": -0.16, "rev-vdW-DF2": -0.15, "RPBE": 0.03, "ωB97M-V on a cluster": -0.15}, "agreement": "The slab's 3 methods with dispersion agree on the sign, and span 0.01 eV, or 6% of r²SCAN+rVV10's value.", "zero_point_term_to_add_eV": {"r²SCAN+rVV10": 0.02}}, {"quantity": "reaction energy", "definition": "The energy of the path's end less that of the reactants apart. It's negative where the step releases energy. The product is the minimum in which this path ends, and may not be the lowest.", "eV": {"r²SCAN+rVV10": -1.41, "HSE06-D3(BJ)": -1.43, "rev-vdW-DF2": -1.26, "RPBE": -0.4, "ωB97M-V on a cluster": -1.41}, "agreement": "The slab's 3 methods with dispersion agree on the sign, and span 0.17 eV, or 12% of r²SCAN+rVV10's value. RPBE, without dispersion, has the same sign as r²SCAN+rVV10.", "zero_point_term_to_add_eV": {"r²SCAN+rVV10": 0.18}}], "rate_constants": {"about": "log₁₀ of rates in s⁻¹ over one saddle at one site, by harmonic transition-state theory. Each takes its method's energies, and r²SCAN+rVV10's quantum vibrations of the atoms that the zero-point terms cover, with those under 50 cm⁻¹ raised to that. The spread is that of the methods with dispersion. It isn't the whole error, since tunnelling, other paths, anharmonic motion and the other atoms' entropy are left out. None is given where a barrier is too low for the theory, or from a molecule that the method binds by under 3kT. They haven't been checked against measurements, and aren't rates of growth or etching.", "tables": [{"of": "From the gas over saddle 2. It's for a free site and an ideal gas at 1 Torr, and holds while adsorbed molecules mostly desorb again. None is given where they would mostly fill the site.", "rates": [{"celsius": 25, "log10_per_second": {"r²SCAN+rVV10": -20.9, "HSE06-D3(BJ)": -21.6, "rev-vdW-DF2": -20.5, "RPBE": -34.4, "ωB97M-V on a cluster": -23.9}, "spread_in_decades": 3.4}, {"celsius": 250, "log10_per_second": {"r²SCAN+rVV10": -10.7, "HSE06-D3(BJ)": -11.0, "rev-vdW-DF2": -10.4, "RPBE": -18.3, "ωB97M-V on a cluster": -12.3}, "spread_in_decades": 1.9}, {"celsius": 600, "log10_per_second": {"r²SCAN+rVV10": -5.1, "HSE06-D3(BJ)": -5.3, "rev-vdW-DF2": -4.9, "RPBE": -9.7, "ωB97M-V on a cluster": -6.1}, "spread_in_decades": 1.2}]}, {"of": "From the path's start over saddle 2. The molecule can desorb instead, so this doesn't rank gases by how readily they react.", "rates": [{"celsius": 25, "log10_per_second": {"r²SCAN+rVV10": -14.6, "HSE06-D3(BJ)": -15.2, "rev-vdW-DF2": -13.9, "RPBE": null, "ωB97M-V on a cluster": -17.3}, "spread_in_decades": 3.4}, {"celsius": 250, "log10_per_second": {"r²SCAN+rVV10": -3.5, "HSE06-D3(BJ)": -3.9, "rev-vdW-DF2": null, "RPBE": null, "ωB97M-V on a cluster": null}}]}, {"of": "Backwards from the path's end over saddle 2.", "rates": [{"celsius": 25, "log10_per_second": {"r²SCAN+rVV10": -31.8, "HSE06-D3(BJ)": -32.9, "rev-vdW-DF2": -29.0, "RPBE": -28.3, "ωB97M-V on a cluster": -34.9}, "spread_in_decades": 5.9}, {"celsius": 250, "log10_per_second": {"r²SCAN+rVV10": -12.3, "HSE06-D3(BJ)": -12.9, "rev-vdW-DF2": -10.7, "RPBE": -10.3, "ωB97M-V on a cluster": -14.1}, "spread_in_decades": 3.4}, {"celsius": 600, "log10_per_second": {"r²SCAN+rVV10": -1.9, "HSE06-D3(BJ)": -2.2, "rev-vdW-DF2": -0.9, "RPBE": -0.7, "ωB97M-V on a cluster": -2.9}, "spread_in_decades": 2.0}]}]}, "notes": ["Where two minima follow each other on the path, the saddle between them wasn't located. They can differ in conformation or in bonding.", "No saddle was located between the path's start and intermediate 1. But a chain of 24 DFT points joins them, in steps of at most 0.45 Å for an atom and 0.15 Å for a bond, and in r²SCAN+rVV10 its top lies at +1.19 eV, against +1.43 eV for saddle 2.", "A separate search over sites and conformers found no product of this equation alone that lies more than 0.05 eV below this path's."], "states": {"about": "All of these are r²SCAN+rVV10's, unless a key names another method. An atom's number is its place in the cell, and a bonded neighbour is any atom within about 1.3 times the sum of the covalent radii, which at a saddle can be a mere contact. Energies count from the surface before the step, with any arriving gas far away. An imaginary wavenumber is from DFT's curvature along a direction that the optimiser's model gave, so its size is roughly a lower limit. Stiff vibrations are the harmonic ones above 1300 cm⁻¹, of the atoms around the reacting bonds alone. A slab's gap and edges are those of the whole thin slab at its k-points, surface states and underside included, so they aren't the material's own. Those points omit Γ, so they can overstate even the slab's gap, and serve only to compare states. Where a molecule has no bound empty level, its LUMO is a state of its box. The dipole is the whole cell's, and is positive where its positive end is on top. Bader's charges are left out where their basins were doubtful, and on a slab with covalent bonds between like atoms, where their signs can mislead. Hirshfeld's are on another scale, and are usually several times smaller. ", "in_order": [{"state": "the surface before the step", "is": "a minimum", "lengths_Å": {"C49–Si52": 2.03}, "bonded_neighbours_Å": {"C49": "Cl73 1.83, Si48 1.97, Si41 1.97, Si52 2.03", "Si52": "C49 2.03, Cl76 2.05, Si44 2.39, Si43 2.39"}, "hirshfeld_charges_e": {"C49": -0.18, "Si52": 0.18}, "gap_eV": {"r²SCAN+rVV10": 1.45, "HSE06-D3(BJ)": 1.91}, "band_edges_from_the_vacuum_eV": {"r²SCAN+rVV10": {"highest_filled": -6.22, "lowest_empty": -4.77}, "HSE06-D3(BJ)": {"highest_filled": -6.53, "lowest_empty": -4.62}}, "dipole_e_Å": -0.64}, {"state": "the arriving gas", "is": "a molecule of HCl", "lengths_Å": {"H82–Cl81": 1.28}, "stiff_vibrations_per_cm": [2979], "bonded_neighbours_Å": {"Cl81": "H82 1.28", "H82": "Cl81 1.28"}, "hirshfeld_charges_e": {"Cl81": -0.11, "H82": 0.11}, "homo_lumo_gap_eV": {"r²SCAN+rVV10": 7.79, "HSE06-D3(BJ)": 8.3}}, {"state": "the path's start", "is": "a minimum", "energy_eV": -0.16, "lengths_Å": {"C49–H82": 3.94, "Si52–Cl81": 5.27, "H82–Cl81": 1.28, "C49–Si52": 2.03}, "stiff_vibrations_per_cm": [2908], "bonded_neighbours_Å": {"C49": "Cl73 1.83, Si41 1.97, Si48 1.97, Si52 2.03", "Si52": "C49 2.03, Cl76 2.05, Si43 2.38, Si44 2.38", "Cl81": "H82 1.28", "H82": "Cl81 1.28"}, "hirshfeld_charges_e": {"C49": -0.18, "Si52": 0.18, "Cl81": -0.13, "H82": 0.06}, "gap_eV": {"r²SCAN+rVV10": 1.45, "HSE06-D3(BJ)": 1.91}, "dipole_e_Å": -0.86}, {"state": "intermediate 1", "is": "a minimum", "energy_eV": 1.19, "lengths_Å": {"C49–H82": 2.54, "Si52–Cl81": 2.42, "H82–Cl81": 1.37, "C49–Si52": 2.35}}, {"state": "saddle 1", "is": "a saddle", "energy_eV": 1.22, "lengths_Å": {"C49–H82": 2.39, "Si52–Cl81": 2.25, "H82–Cl81": 1.5, "C49–Si52": 2.78}, "angles_deg": {"Cl81–H82–C49": 111, "Si52–C49–H82": 68, "H82–Cl81–Si52": 101, "C49–Si52–Cl81": 80}, "bonded_neighbours_Å": {"C49": "Cl73 1.88, Si41 1.91, Si48 1.91", "Si52": "Cl76 2.16, Cl81 2.25, Si43 2.35, Si44 2.35", "Cl81": "H82 1.50, Si52 2.25", "H82": "Cl81 1.50, Cl73 1.58"}, "hirshfeld_charges_e": {"C49": -0.22, "Si52": 0.17, "Cl81": 0.05, "H82": 0.06}, "gap_eV": {"r²SCAN+rVV10": 1.53, "HSE06-D3(BJ)": 1.97}, "dipole_e_Å": -0.41, "other_bonds_since_the_reactants": "Cl73–H82 formed"}, {"state": "intermediate 2", "is": "a minimum", "energy_eV": 1.16, "lengths_Å": {"C49–H82": 2.35, "Si52–Cl81": 2.14, "H82–Cl81": 1.78, "C49–Si52": 3.5}, "other_bonds_since_the_reactants": "Cl73–H82 formed"}, {"state": "saddle 2", "is": "a saddle", "energy_eV": 1.43, "lengths_Å": {"C49–H82": 1.95, "Si52–Cl81": 2.25, "H82–Cl81": 1.42, "C49–Si52": 3.38}, "angles_deg": {"Cl81–H82–C49": 138, "Si52–C49–H82": 58, "H82–Cl81–Si52": 100, "C49–Si52–Cl81": 64}, "imaginary_wavenumber_per_cm": 803, "stiff_vibrations_per_cm": [1457], "bonded_neighbours_Å": {"C49": "Si48 1.86, Si41 1.86, Cl73 1.87", "Si52": "Cl76 2.06, Cl81 2.25, Si43 2.33, Si44 2.34", "Cl81": "H82 1.42, Si52 2.25", "H82": "Cl81 1.42"}, "hirshfeld_charges_e": {"C49": -0.26, "Si52": 0.19, "Cl81": 0.1, "H82": 0.06}, "gap_eV": {"r²SCAN+rVV10": 1.15, "HSE06-D3(BJ)": 1.66}, "dipole_e_Å": -0.41}, {"state": "the path's end", "is": "a minimum", "energy_eV": -1.41, "lengths_Å": {"C49–H82": 1.09, "Si52–Cl81": 2.08, "H82–Cl81": 2.19, "C49–Si52": 3.68}, "stiff_vibrations_per_cm": [3071], "bonded_neighbours_Å": {"C49": "H82 1.09, Cl73 1.80, Si41 1.93, Si48 1.93", "Si52": "Cl76 2.04, Cl81 2.08, Si44 2.35, Si43 2.35", "Cl81": "Si52 2.08", "H82": "C49 1.09"}, "hirshfeld_charges_e": {"C49": -0.18, "Si52": 0.18, "Cl81": -0.04, "H82": -0.01}, "gap_eV": {"r²SCAN+rVV10": 1.56, "HSE06-D3(BJ)": 2.02}, "dipole_e_Å": -0.62}]}, "structures": {"about": "Positions in Å of the reacting groups and the atoms that hold them, with the vacuum along +z. The minima and saddles are r²SCAN+rVV10's. The slab is periodic in its plane, so two bonded atoms may be printed a cell apart.", "the path's start": "Si41 4.05 6.50 13.68; Si43 3.98 1.48 13.70; Si44 6.67 4.17 13.70; Si48 1.65 4.10 13.68; C49 3.22 4.93 14.53; Si52 4.65 3.51 14.77; Cl73 2.60 5.55 16.14; Cl76 4.91 3.23 16.79; Cl81 4.22 5.55 19.62; H82 4.07 5.44 18.35", "saddle 1": "Si41 4.03 6.51 13.68; Si43 3.96 1.45 13.67; Si44 6.70 4.20 13.67; Si48 1.64 4.13 13.69; C49 3.11 5.04 14.49; Si52 5.05 3.10 14.94; Cl73 2.47 5.68 16.13; Cl76 6.44 1.71 15.84; Cl81 4.51 3.63 17.06; H82 3.47 4.68 16.82", "saddle 2": "Si41 3.99 6.54 13.68; Si43 3.97 1.41 13.67; Si44 6.74 4.19 13.67; Si48 1.62 4.17 13.68; C49 2.94 5.21 14.46; Si52 5.30 2.85 14.93; Cl73 2.24 5.91 16.05; Cl76 6.52 1.63 16.07; Cl81 4.42 3.72 16.80; H82 3.50 4.64 16.23", "the path's end": "Si41 3.99 6.62 13.61; Si43 4.02 1.42 13.71; Si44 6.72 4.15 13.70; Si48 1.54 4.16 13.62; C49 2.80 5.35 14.46; Si52 5.37 2.79 15.06; Cl73 1.88 6.28 15.70; Cl76 6.68 1.56 16.03; Cl81 4.44 3.66 16.69; H82 3.46 4.71 15.04"}, "run_times": ["search for the step's paths with the learned potential PET-MAD and D3(BJ), 2 runs (82 atoms): 2,260 to 3,038 s each on 16 vCPUs (AMD EPYC).", "starts for a second search with the learned potential PET-MAD and D3(BJ), 2 runs (82 atoms): 239 to 345 s each on 8 vCPUs (AMD EPYC).", "searches for saddles and their ends with a learned potential, and not DFT, 2 runs (82 atoms): 43 to 48 s each on one shared H100.", "single points on a second search's paths with the learned potential PET-MAD and D3(BJ), 2 runs (82 atoms): 19 to 60 s each on 4 vCPUs (AMD EPYC).", "search for the lowest product with the learned potential PET-MAD and D3(BJ) (82 atoms): 142 s on 16 vCPUs (Intel Xeon).", "first guesses at the step's saddles with the learned potential PET-MAD and D3(BJ) (82 atoms): 197 s on 16 vCPUs (AMD EPYC).", "relaxations with a learned potential, and not DFT (82 atoms): 14 s on one shared H100.", "checks of the proposed structures with the learned potential PET-MAD and D3(BJ) (82 atoms): 23 s on 8 vCPUs (AMD EPYC).", "single points of a molecule or a capped cluster in HSE06-D3(BJ), ωB97M-V, r²SCAN+rVV10, in a triple-zeta basis, in PySCF, 5 runs (23 to 25 atoms): 203 to 413 s each on 16 vCPUs (AMD EPYC, Intel Xeon).", "single points of a molecule or a capped cluster in HSE06-D3(BJ), ωB97M-V, r²SCAN+rVV10, in a triple-zeta basis, in PySCF (2 atoms): 6 s on 8 vCPUs (AMD EPYC)."]}